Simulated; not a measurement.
{"formula": "La2RuZn2", "space_group": "C2/m", "property": "plasma frequency and Fermi velocity", "method": {"name": "r²SCAN", "program": "The DFT code and BoltzTraP2 26.3.1", "known_error": "In our tests on 28 metals, its plasma frequencies missed the measured ones by 13% in the median and were mostly too high, most of all in the magnets Fe and FeSn, at 1.7 and 2.6 times the measured."}, "notes": ["BoltzTraP2 interpolated the bands from 5121 irreducible k-points. The sums over the Fermi surface are at 300 K, without spin–orbit coupling. The plasma frequency is Drude's, unscreened. All electrons are taken to have one mean free path λ, which isn't calculated. Correlations that make electrons heavier are left out."], "values": {"plasma_frequency_eV": 2.73, "rms_fermi_velocity_1e5_m_per_s": 3.2, "resistivity_times_mean_free_path_1e-16_ohm_m2": 23.0, "lowest_plasma_frequency_eV": 2.18, "highest_plasma_frequency_eV": 3.16, "resistivity_times_mean_free_path_along_best_axis_1e-16_ohm_m2": 18.0, "resistivity_times_mean_free_path_along_worst_axis_1e-16_ohm_m2": 33.1}, "structure": {"cell": {"a": 11.505, "b": 3.922, "c": 12.166, "beta": 117.73}, "sites": [["La", "4i", 0.0817, 0, 0.3587], ["La", "4i", 0.2146, 0, 0.1236], ["Ru", "4i", 0.2754, 0, 0.7], ["Zn", "4i", 0.3825, 0, 0.4124], ["Zn", "4i", 0.4935, 0, 0.1114]], "relaxed_in": "r²SCAN", "starting_structure": "a calculated one from the Alexandria database"}, "ground_state": {"method": "r²SCAN", "program": "dft", "energy_above_hull_meV_per_atom": 48, "magnetic_order": "none"}, "notes_on_the_results": {"notes": ["The plasma frequency is 3.16 eV along b, 2.76 at 12° from c and 2.18 at 12° from the normal to the bc plane, with a root mean square of 2.73. On their own k-mesh, these sums have 0.68 states per eV and atom at the Fermi level.", "The resistivity times λ is 18.0 × 10⁻¹⁶ Ω m² along b, 22.3 at 9° from c and 33.1 at 9° from the normal to the bc plane, with a harmonic mean of 23.0."]}, "run_times": {"this_property": ["r²SCAN single point with band energies, 12 runs (10 atoms, 200 k-points): from 13 s (bands at 96 k-points) to 69 s (bands at 1,707 k-points) on 16 vCPUs (AMD EPYC), summing to 7.3 min.", "BoltzTraP2, band interpolation and Boltzmann transport, 4 runs (10 atoms, 7 bands): from 3 s (96 irreducible k-points) to 15 s (2,017 irreducible k-points) on 4 vCPUs (AMD EPYC), summing to 25 s.", "BoltzTraP2, band interpolation and Boltzmann transport (10 atoms, 7 bands, 5,121 irreducible k-points): 78 s on 32 vCPUs (AMD EPYC).", "Together these used 2.7 vCPU-hours."]}}